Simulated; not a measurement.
{"formula": "Ho2MgSe4", "space_group": "Fd-3m", "property": "lattice thermal conductivity", "of": {"temperature_K": 300}, "method": {"name": "the phonons' Boltzmann equation with three-phonon, four-phonon and isotope scattering, and wave-like tunnelling between branches, on forces from r²SCAN+rVV10", "program": "Our DFT code, phono3py 4.13 and FourPhonon 1.3, with our own scripts for the force constants", "known_error": "In our test of r²SCAN near 300 K on 44 crystals that are bonded in three dimensions, it lay typically 13% above single crystals' measured values and 50% above polycrystals', and one in ten was off by a factor of 2."}, "notes": ["The crystal is taken as perfectly ordered, and any mixing of its elements on one kind of site, as in a solid solution, would usually lower the conductivity, and greatly if their masses differ widely.", "The conductivity is a mean over directions, for the perfect lattice as it is at 0 K, whether or not that survives to this temperature.", "The force constants were fitted to the forces in 44 randomly displaced supercells, with Born charges found by perturbation theory in our DFT code with r²SCAN.", "The strongest bonds set the cubic forces' share, which says little of a loosely held atom.", "The carriers' medians are weighted by the heat that each mode carries, and that of the free path needn't be the product of the other two. These medians follow whichever modes still carry the heat, so more scattering can raise them.", "Branches are counted from the lowest at each wavevector.", "The phonons' mesh has 729 wavevectors, and a listed mode's share of the heat is that of all its equivalent wavevectors together. The modes nearest Γ also stand for the longer waves that the mesh misses, so their shares, and those of the lowest frequencies, depend on the mesh.", "Tunnelling between branches is in the conductivity, and is left out of the shares of the heat and of the medians.", "The 4f levels of Ho, which scatter phonons and hold heat in a real crystal, are left out.", "Wavevectors q are in the reciprocal axes of the conventional cell.", "Our tests of these vibrations against measurement had no crystal with a partly filled 4f shell in the core.", "The remaining notes are on the crystal's structure and ground state.", "Ho is calculated as trivalent, with its 4f electrons held in the core, so their moment and levels are left out. Its PAW file is pslibrary's, regenerated with an added f projector that was set by agreement with VASP.", "The gap in r²SCAN+rVV10 is typically 20 to 30% too narrow, by our tests."], "caution": "The crystal's structure or ground state is in some doubt; see the notes after the results.", "structure": {"origin_choice": 2, "cell": {"a": 11.526}, "sites": [["Ho", "16c", 0, 0, 0], ["Mg", "8b", 0.375, 0.375, 0.375], ["Se", "32e", 0.2455, 0.2455, 0.2455]], "relaxed_in": "r²SCAN+rVV10", "starting_structure": "a calculated one from the Materials Project"}, "values": {"conductivity_W_per_m_K": 5.2, "isotopically_pure_conductivity_W_per_m_K": 5.2, "conductivity_in_100_nm_grains_W_per_m_K": 2.5, "frequency_below_which_heat_is_carried_in_100_nm_grains_cm-1": {"50%": 44, "90%": 117}, "percent_of_heat_by_the_lowest_three_branches_in_100_nm_grains": 52, "lattice_thermal_diffusivity_mm2_per_s": 3.6, "isochoric_heat_capacity_MJ_per_m3_K": 1.45, "heat_carriers": {"median_free_path_nm": 100, "median_speed_km_per_s": 1.8, "median_lifetime_ps": 43, "percent_of_heat_capacity_that_carries_half_the_heat": 0.72}, "frequency_below_which_heat_is_carried_cm-1": {"50%": 29, "90%": 74}, "percent_of_heat_by_frequency_cm-1": {"0 to 20": 20, "20 to 40": 46, "40 to 60": 16, "60 to 80": 8, "80 to 100": 2, "100 to 120": 2, "over 120": 5}, "percent_of_heat_by_branch": {"1": 21, "2": 28, "3": 22, "4": 3, "5": 1, "6": 9, "7 to 42": 16}, "modes_that_carry_the_most_heat": [{"branch": 3, "at": "q = (1/9, 1/9, 1/9)", "equivalent_wavevectors": 8, "frequency_cm-1": 23, "speed_km_per_s": 4.0, "lifetime_ps": 160, "percent_of_heat": 10.9}, {"branch": 3, "at": "q = (2/9, 0, 0)", "equivalent_wavevectors": 6, "frequency_cm-1": 23, "speed_km_per_s": 3.5, "lifetime_ps": 110, "percent_of_heat": 4.3}, {"branch": 1, "at": "q = (1/9, 1/9, 1/9)", "equivalent_wavevectors": 8, "frequency_cm-1": 10, "speed_km_per_s": 1.7, "lifetime_ps": 320, "percent_of_heat": 4.0}, {"branch": 2, "at": "q = (1/9, 1/9, 1/9)", "equivalent_wavevectors": 8, "frequency_cm-1": 10, "speed_km_per_s": 1.7, "lifetime_ps": 320, "percent_of_heat": 4.0}, {"branch": 2, "at": "q = (2/9, 0, 0)", "equivalent_wavevectors": 6, "frequency_cm-1": 14, "speed_km_per_s": 2.1, "lifetime_ps": 240, "percent_of_heat": 3.1}, {"branch": 1, "at": "q = (2/9, 0, 0)", "equivalent_wavevectors": 6, "frequency_cm-1": 14, "speed_km_per_s": 2.1, "lifetime_ps": 240, "percent_of_heat": 3.1}, {"branch": 1, "at": "q = (1/3, 1/9, 1/9)", "equivalent_wavevectors": 24, "frequency_cm-1": 20, "speed_km_per_s": 2.0, "lifetime_ps": 82, "percent_of_heat": 3.1}, {"branch": 2, "at": "q = (2/9, 2/9, 0)", "equivalent_wavevectors": 12, "frequency_cm-1": 20, "speed_km_per_s": 2.1, "lifetime_ps": 140, "percent_of_heat": 3.1}], "heat_capacity_weighted_anharmonic_linewidth_percent_of_frequency": 1.3, "cubic_forces_at_classical_thermal_displacements_percent_of_harmonic": 20, "four_phonon_percent_of_heat_carrying_phonons_scattering": 10, "tunnelling_percent_of_conductivity": 4}, "ground_state": {"method": "r²SCAN+rVV10", "program": "our DFT code", "energy_above_hull_meV_per_atom": 6, "magnetic_order_without_4f_moments": "none"}, "notes_on_the_results": {"notes": ["The conductivity would be 12% higher without four-phonon scattering, and unchanged in the relaxation-time approximation.", "Our own correction for the longest sound waves, which phono3py's mesh samples poorly, gives 14% of the conductivity.", "The grains' walls are taken to scatter every phonon. The conductivity in grains includes 0.17 W/(m K) of tunnelling, which was calculated again with the walls' scattering added to the modes' widths.", "Tunnelling isn't calculated again for the mean values without four-phonon scattering and with one isotope of each element, but is held at 0.19 W/(m K).", "By the fitted force constants, the lowest optical mode at Γ is 41 cm⁻¹, with 67% of its kinetic energy on Ho and 33% on Se; and the lowest mode of the waves that double the cell, at L, is 32 cm⁻¹, moving the atoms mostly across the wavevector, with 55% of its kinetic energy on Ho and 44% on Se. Under 40 cm⁻¹ the fit can be off by tens of cm⁻¹, and can hide a weak instability. A mode can be low because its atoms are heavy, so these shares needn't show which atom is held most loosely.", "A separate calculation of its harmonic spectrum, by frozen waves, found no imaginary mode at its own wavevectors.", "The remaining notes are on the crystal's structure and ground state.", "Learned potentials relaxed some other structures of this formula and put them higher, and DFT didn't calculate them, so one may still be lower."]}, "run_times": {"this_property": ["Drawing of randomly displaced supercells: 1 s on 4 vCPUs (AMD EPYC).", "Our DFT code, r²SCAN+rVV10 single point, 48 runs: from 9 s (42 atoms, 4 k-points) to 68 s (70 atoms, 12 k-points) on 16 vCPUs (AMD EPYC), summing to 19 min.", "Our DFT code, r²SCAN DFPT permittivity and Born charges with their ground state (14 atoms, 4×4×4 k-mesh, 6×6×6 k-mesh for the field's response in a reduced basis): 3.5 min on 16 vCPUs (AMD EPYC).", "phono3py and FourPhonon, phonon Boltzmann transport with three-phonon scattering and randomly sampled four-phonon processes, after a fit of force constants to given forces (14 atoms, 729 three-phonon q-points): 2.2 min on 16 vCPUs (AMD EPYC).", "Together these used 6.6 vCPU-hours."]}}